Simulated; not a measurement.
{"fragment": "CH3NH", "formula": "CH4N", "face": "RhAl(110)", "about": "Part of a network of reactions for the thermal atomic layer deposition of RhAl on itself. The slab was cut from the crystal at rev-vdW-DF2's lattice (a = 2.990 Å), and is 6.4 Å thick, with its lowest 50% of atoms held and Al and Rh outermost. In rev-vdW-DF2 it had the lowest surface energy of 8 endings of 5 low-index faces that aren't polar, each in its smallest cell, at chemical potentials midway between those of the film's equilibria with its two neighbouring solids. In rev-vdW-DF2's tests of this slab with Cl, CO and an adatom, a finer k-mesh than the energies' moved an energy of adsorption by up to 0.04 eV (2.3%), a wider cell (where the site was the same) by 0.009 eV (0.5%), and more held layers by 0.06 eV (3.7%), where the percentages are of those energies' mean size.", "method": "Plane-wave PAW DFT. rev-vdW-DF2 made the structures and vibrations, from starts that learned potentials proposed, and r²SCAN+rVV10, optB88-vdW and RPBE are single points on those structures. optB88-vdW is close kin to rev-vdW-DF2, so their agreement shows little, and RPBE has no dispersion, so it binds large fragments too weakly. A star marks what is adsorbed. Each fragment is alone in its cell on a clean face, where a film that grows is crowded and rough. Energies are electronic, with no zero-point energy unless they say so. The slab is Al32Rh32, with its lowest 32 atoms held, in a cell of 1.01 nm² by 22.5 Å, with a dipole correction. Its k-mesh is 2×2 shifted for structures and 3×3 for energies, which are extrapolated from a Gaussian smearing of 0.2 eV. Each energy had a search for lower electronic states. rev-vdW-DF2's also tested for a magnet, and the other methods have spin only where it found one. Free molecules and solids were relaxed in rev-vdW-DF2 too, in cells and meshes of their own, and each method has one cutoff for them and the slab. Atoms count as bonded within 1.22 times the sum of their covalent radii plus 0.1 Å, and hollows of different stacking aren't told apart. Wavenumbers are with the slab held still, so by the reduced mass the stretch of a bond to one of its atoms is too low, by up to about half where that atom is much the lighter.", "search": "The learned potential PET-MAD relaxed 40 starts, which were made by docking it at random sites. It then tried 16 changes to the lowest. Another learned potential relaxed 96 more starts. DFT relaxed 3 of the proposed structures.", "known_errors": ["Against 9 binding energies of H, O and small molecules on Ru, Rh and Ir, derived from measurements, the mean absolute error was 0.33 eV (29% of the mean size) in rev-vdW-DF2, 0.49 (43%) in r²SCAN+rVV10, 0.33 (29%) in optB88-vdW and 0.29 (25%) in RPBE. In rev-vdW-DF2, all of them were too strong. RPBE's error is mostly that of NH₃ and two alkanes, which it binds too weakly or not at all. In rev-vdW-DF2, 7 differences between them of over 0.2 eV (0.61 on average) were 25% off, and 100% had the right sign. So rev-vdW-DF2 missed our pass mark (0.2 eV and 25%, with differences under 50% off and 85% right in sign). Trends between faces are barely tested. No measured case had a halogen, a precursor or a large ligand, or was on Mo or a compound.", "A random 75 early fragments were searched again, about three times as hard and from another seed. In rev-vdW-DF2 that found a state over 0.1 eV lower (3% of a mean formation energy) in 6 of them, by at most 0.8 eV. The larger ones among them had had about 50 to 65 starts on PET-MAD, where later ones have 112."], "formation_energy_eV": {"reaction": "CH4(g) + NH3(g) → CH3NH* + 1.5 H2(g)", "rev-vdW-DF2": 0.4, "r²SCAN+rVV10": 0.43, "optB88-vdW": 0.34, "RPBE": 1.22, "range": "0.88 eV, 147% of their mean size (0.09 eV without RPBE)", "signs": "agree"}, "in_rev-vdW-DF2": {"bonded": "N to 1 Al and 1 Rh", "bonds_to_the_slab_Å": {"N5–Al(s)": [1.93], "N5–Rh(s)": [2.23]}, "own_bonds_Å": {"C1–H2": 1.1, "C1–H3": 1.1, "C1–H4": 1.1, "C1–N5": 1.48, "N5–H6": 1.02}, "bader_charge_e": -0.61, "bader_charges_e": {"C1": 0.31, "H2": 0.01, "H3": 0.01, "H4": -0.0, "N5": -1.28, "H6": 0.33}, "work_function_eV": {"clean": 5.05, "with_it": 4.53}, "d_band_centre_of_the_bonded_atoms_when_clean_eV": -1.61, "largest_move_of_a_slab_atom_Å": 0.15, "wavenumbers_cm-1": "98 137 206 247 325 433 722 1008 1031 1093 1335 1386 1404 1440 2872 2940 2977 3349", "poses_and_their_eV_above_it_on_the_structures_mesh": [["N to 1 Al and 1 Rh", 0.0], ["N to 1 Al and 1 Rh", 0.03], ["N to 2 Al", 0.42]], "structure_Å": "C1 0.00 0.00 2.64; H2 0.75 -0.17 3.44; H3 -1.00 0.04 3.09; H4 0.21 0.99 2.19; N5 0.09 -1.04 1.60; H6 0.01 -1.96 2.06; Al(s) 1.34 -1.03 0.14; Rh(s) -1.33 -0.90 -0.11"}, "run_times": ["a search for a fragment's poses with the learned potential PET-MAD (70 atoms): 201 s on 16 vCPUs (Intel Xeon).", "relaxations with a learned potential, and not DFT (70 atoms): 10 s on one shared H100.", "rev-vdW-DF2 relaxation of a slab, 4 runs (64 to 70 atoms): 21 to 95 s each on 16 vCPUs (AMD EPYC, Intel Xeon).", "rev-vdW-DF2 single point on a slab, with a search for lower electronic states, 3 runs (64 to 70 atoms): 12 to 139 s each on 16 vCPUs (AMD EPYC).", "r²SCAN+rVV10 single point on a slab, with a search for lower electronic states, 2 runs (64 to 70 atoms): 55 to 96 s each on 16 vCPUs (AMD EPYC, Intel Xeon).", "optB88-vdW single point on a slab, with a search for lower electronic states, 2 runs (64 to 70 atoms): 19 to 29 s each on 16 vCPUs (AMD EPYC).", "RPBE single point on a slab, with a search for lower electronic states, 2 runs (64 to 70 atoms): 16 to 26 s each on 16 vCPUs (AMD EPYC, Intel Xeon).", "rev-vdW-DF2 force constants of an adsorbate by finite differences in the DFT code (70 atoms): 292 s on 16 vCPUs (AMD EPYC)."]}